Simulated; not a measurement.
{"material": "amorphous SiO₂/largely crystalline HfO₂ with an oxide layer of 75% Ge and 25% B", "family": "dipole layers between amorphous silica and largely crystalline hafnia", "design": {"dopant": "Ge", "codopant": "B", "share": 25}, "added_cations_1e14_per_cm2": {"B": 1.81, "Ge": 5.44}, "method": "Learned potentials made this structure. NEP89 quenched the two films, and PET-MAD relaxed them, and then, with every mass set to 25 u, melted the middle of the stack at 5000 K, held it at 3200 K for 4.5 ps, cooled it to 1400 K in 9 ps and then to 100 K, and relaxed it. r²SCAN at 500 eV (PAW, Γ point, dipole correction) then relaxed it for up to 12 steps, towards 0.12 eV/Å. Atoms tagged 0 stayed where the potentials put them, and those tagged 2 moved as one body. The undoped stacks' and crystalline oxides' values were calculated beforehand in the DFT code, with the same PAW files. A threshold shift is the vacuum step of a blank, which is the same stack with a layer of HfO₂, less this stack's.", "check_against_measurements": "This method missed its check: for six elements, differences between mean shifts were 0.32 V off, where 0.25 was allowed and predicting no change gives 0.44. That supports a large change's direction, and not its size. The other quantities are unchecked. No measured shift was compared for B. No measured shift was compared for Ge.", "limits": "There is no silicon channel, gate metal or fixed charge, and the layer was put at the interface by hand. The potentials have no explicit long-range electrostatics. PET-MAD's energies favour large dipoles more than r²SCAN's do, so it probably exaggerates differences between layers. The slab's free faces can set its gap. The melt's height is fixed by an assumed volume for each oxide, which the added thickness mostly repeats.", "note": "This is one small glass. Its step scatters from glass to glass by 0.6 to 1.2 V, depending on the layer, so only the mean of many is a prediction. A state's shares are as the DFT code divides it among the atoms, and another division would give other shares.", "zero_of_the_shifts": "The blank only adds HfO₂ to HfO₂, which should shift nothing, yet its vacuum step lies 0.26 ± 0.05 V from that of the stack with no layer, for an unknown cause. So the zero of these shifts is unsure by about that much, and those from the blank were mostly more negative than the measured ones. This layer's mean shift is negative from the blank and positive from the stack with no layer, so the calculation doesn't show which way it moves a threshold.", "threshold_shift_of_all_cells_V": {"mean": -0.161, "standard_error": 0.087, "cells": 124, "mean_from_the_stack_with_no_layer": 0.099}, "r2SCAN": {"vacuum_step_hafnia_less_silica_eV": -1.161, "slab_gap_eV": 3.654, "highest_filled_state_shares": {"Si": 0.0, "O": 0.94, "Hf": 0.06, "B": 0.0, "Ge": 0.0}, "lowest_empty_state_shares": {"Si": 0.0, "O": 0.51, "Hf": 0.48, "B": 0.0, "Ge": 0.01}, "threshold_shift_V": 0.001, "largest_force_left_eV_per_angstrom": 0.083, "dopants": {"B": {"effective_coordination_number": 2.98, "oxygen_bond_angstrom": 1.359, "share_of_its_oxygens_on_Si": 0.4, "share_of_its_oxygens_on_Hf": 0.2}, "Ge": {"effective_coordination_number": 4.07, "oxygen_bond_angstrom": 1.764, "share_of_its_oxygens_on_Si": 0.26, "share_of_its_oxygens_on_Hf": 0.61}}, "Si_O_Si_bridges": 40, "oxygens_on_one_Si": 16, "O_O_bonds": 0}, "structure_from_the_learned_potentials": {"cell_angstrom": [10.5, 10.5, 30.0], "elements": "Si Si O O Si O Si O Si Si O O O O O O Si O O Si O O Si O O O O O Si O O O O Si O O Si Si O O Si O Si Si O O Si Si O O O O O O Si O O O O O O O Si O O Si O Si Si O O Si O O O O O O Hf O Hf O O O Hf O O O O O O O Hf O O Hf O O O Hf O Hf Hf Hf Hf O Hf O Hf Hf O Hf O O O O O Hf O O Hf Hf O O Hf Hf O O O O O O O O O Hf Hf O O O Hf O Hf Hf O B O O O Ge O Ge O B O O Ge O O O O Ge Ge O O Ge O", "tags": "01010000111000011101111001001111111001100001110001010110001110011110111022211112211121111122122211112122122121122121211221212111121112221121111211111111111111111111111", "positions_angstrom": [[4.026, 0.804, 6.445], [7.871, 3.643, 11.878], [7.85, 9.579, 5.599], [6.486, 7.431, 10.189], [6.425, 9.243, 6.357], [7.815, 1.216, 8.813], [9.622, 6.257, 6.274], [5.628, 2.714, 9.092], [2.596, 7.789, 9.337], [2.734, 2.396, 11.22], [5.984, 6.149, 12.668], [0.784, 2.546, 5.754], [5.471, 4.987, 5.806], [0.204, 5.222, 5.574], [9.85, 6.064, 7.893], [4.184, 7.429, 8.79], [6.919, 2.08, 9.818], [8.355, 9.476, 10.148], [6.724, 6.075, 7.866], [5.629, 6.631, 9.063], [2.099, 3.5, 12.258], [3.459, 1.14, 11.989], [2.109, 4.919, 13.116], [9.876, 7.841, 5.927], [8.093, 5.905, 5.765], [2.518, 7.578, 10.94], [2.8, 4.302, 5.693], [1.184, 4.244, 7.767], [2.41, 4.792, 16.172], [6.301, 1.2, 11.046], [1.621, 6.559, 8.844], [1.939, 1.637, 9.97], [2.17, 3.297, 16.939], [4.678, 3.962, 9.362], [5.31, 5.303, 9.948], [3.598, 0.368, 7.979], [8.024, 10.09, 8.723], [10.068, 5.757, 11.658], [4.797, 8.212, 12.043], [4.524, 2.376, 6.289], [1.084, 0.961, 6.057], [5.212, 10.276, 5.973], [9.383, 9.387, 6.169], [6.188, 7.462, 11.786], [0.02, 4.951, 10.288], [2.133, 9.382, 9.192], [1.238, 4.073, 6.155], [2.177, 0.593, 8.767], [4.113, 4.438, 7.946], [5.416, 2.143, 13.952], [6.049, 7.687, 5.958], [3.647, 3.436, 10.433], [2.629, 0.649, 5.577], [9.86, 7.35, 11.396], [0.673, 9.884, 19.138], [6.734, 9.429, 7.959], [9.28, 9.691, 7.774], [1.032, 0.646, 7.645], [7.973, 3.215, 10.328], [7.61, 3.213, 15.716], [0.653, 5.555, 12.827], [10.432, 10.447, 5.476], [4.257, 4.004, 6.389], [2.87, 0.854, 14.512], [6.281, 3.924, 12.098], [2.619, 0.206, 13.06], [1.109, 0.554, 12.601], [0.467, 5.274, 8.787], [3.277, 7.748, 12.325], [3.035, 7.959, 17.872], [2.003, 9.603, 20.022], [6.55, 6.152, 6.272], [5.464, 9.779, 23.712], [7.93, 8.36, 22.37], [2.914, 9.902, 23.825], [9.824, 7.03, 19.427], [7.042, 7.583, 18.143], [0.29, 1.213, 21.884], [0.751, 2.956, 18.587], [10.437, 9.93, 23.868], [9.766, 1.356, 23.515], [7.628, 8.367, 15.521], [0.296, 8.139, 21.923], [9.697, 2.176, 17.271], [9.532, 4.693, 23.382], [5.321, 4.538, 14.178], [4.872, 8.527, 16.143], [7.715, 6.546, 20.523], [8.028, 2.316, 12.834], [0.104, 4.935, 21.648], [3.025, 6.56, 23.753], [7.954, 4.508, 22.198], [3.417, 1.695, 16.137], [0.529, 3.019, 23.662], [8.398, 6.385, 23.843], [6.685, 9.964, 22.142], [0.302, 4.907, 18.689], [0.096, 9.644, 14.943], [5.222, 5.046, 21.612], [8.253, 8.425, 19.634], [5.493, 1.304, 21.907], [3.673, 8.212, 19.933], [4.169, 8.242, 23.264], [1.858, 3.015, 22.136], [6.516, 3.564, 17.459], [2.681, 8.269, 21.849], [1.57, 9.966, 22.219], [8.13, 0.404, 15.617], [4.22, 1.056, 23.516], [8.716, 1.069, 19.123], [9.476, 6.983, 16.773], [9.591, 8.035, 23.42], [0.338, 6.445, 23.724], [5.216, 8.359, 21.477], [2.759, 4.807, 21.909], [4.817, 9.439, 18.872], [5.746, 1.746, 24.524], [3.873, 4.794, 19.994], [7.404, 10.191, 20.254], [8.616, 2.965, 24.224], [6.895, 6.334, 22.326], [9.215, 5.073, 19.987], [8.004, 0.875, 22.794], [5.034, 0.463, 16.472], [4.288, 4.943, 23.418], [0.99, 6.855, 18.188], [2.233, 6.482, 19.954], [9.857, 9.704, 20.091], [4.716, 6.523, 19.299], [3.445, 3.02, 23.587], [0.533, 8.886, 17.84], [1.3, 5.883, 16.488], [6.273, 10.307, 13.436], [5.517, 6.772, 23.7], [2.699, 1.151, 21.995], [1.652, 6.47, 22.155], [6.399, 9.866, 15.323], [8.547, 9.84, 17.971], [5.977, 4.298, 24.204], [2.23, 3.306, 19.988], [9.322, 9.036, 16.313], [4.99, 3.839, 18.762], [4.987, 6.85, 17.31], [6.806, 2.813, 23.285], [7.471, 8.11, 12.475], [5.336, 3.282, 14.686], [6.474, 5.665, 16.492], [9.122, 10.177, 12.596], [2.387, 4.35, 14.611], [10.291, 0.333, 13.714], [2.672, 0.308, 17.337], [3.974, 9.618, 17.346], [4.946, 3.124, 16.011], [5.833, 4.876, 12.97], [0.494, 0.955, 18.875], [8.747, 4.952, 12.177], [6.502, 1.378, 12.771], [8.04, 4.852, 18.268], [7.173, 1.991, 18.385], [9.516, 2.955, 19.833], [2.763, 9.082, 13.127], [8.861, 2.035, 15.749], [8.825, 8.762, 11.641], [3.784, 5.456, 16.687], [3.11, 6.241, 12.992], [7.928, 6.336, 17.239], [10.084, 1.905, 14.481]]}, "structure_after_r2SCAN": {"cell_angstrom": [10.5, 10.5, 30.0], "elements": "Si Si O O Si O Si O Si Si O O O O O O Si O O Si O O Si O O O O O Si O O O O Si O O Si Si O O Si O Si Si O O Si Si O O O O O O Si O O O O O O O Si O O Si O Si Si O O Si O O O O O O Hf O Hf O O O Hf O O O O O O O Hf O O Hf O O O Hf O Hf Hf Hf Hf O Hf O Hf Hf O Hf O O O O O Hf O O Hf Hf O O Hf Hf O O O O O O O O O Hf Hf O O O Hf O Hf Hf O B O O O Ge O Ge O B O O Ge O O O O Ge Ge O O Ge O", "tags": "01010000111000011101111001001111111001100001110001010110001110011110111022211112211121111122122211112122122121122121211221212111121112221121111211111111111111111111111", "positions_angstrom": [[4.026, 0.804, 6.445], [7.852, 3.627, 11.925], [7.85, 9.579, 5.599], [6.547, 7.336, 10.232], [6.425, 9.243, 6.357], [7.815, 1.216, 8.813], [9.622, 6.257, 6.274], [5.628, 2.714, 9.092], [2.599, 7.783, 9.356], [2.74, 2.356, 11.256], [6.004, 6.176, 12.835], [0.784, 2.546, 5.754], [5.471, 4.987, 5.806], [0.204, 5.222, 5.574], [9.85, 6.064, 7.893], [4.204, 7.421, 8.844], [6.904, 2.06, 9.84], [8.351, 9.488, 10.161], [6.724, 6.075, 7.866], [5.642, 6.603, 9.092], [2.133, 3.457, 12.315], [3.448, 1.1, 12.042], [2.112, 4.881, 13.161], [9.876, 7.841, 5.927], [8.093, 5.905, 5.765], [2.476, 7.574, 10.962], [2.8, 4.302, 5.693], [1.184, 4.244, 7.767], [2.393, 4.674, 16.27], [6.296, 1.188, 11.092], [1.628, 6.55, 8.85], [1.938, 1.592, 10.008], [2.171, 3.164, 17.014], [4.657, 3.944, 9.369], [5.29, 5.276, 9.968], [3.598, 0.368, 7.979], [8.024, 10.09, 8.723], [10.073, 5.723, 11.667], [4.791, 8.14, 11.979], [4.524, 2.376, 6.289], [1.084, 0.961, 6.057], [5.212, 10.276, 5.973], [9.383, 9.387, 6.169], [6.206, 7.408, 11.826], [0.029, 4.934, 10.288], [2.144, 9.374, 9.186], [1.238, 4.073, 6.155], [2.177, 0.593, 8.767], [4.113, 4.438, 7.946], [5.393, 2.127, 13.957], [6.049, 7.687, 5.958], [3.629, 3.39, 10.432], [2.629, 0.649, 5.577], [9.838, 7.31, 11.4], [0.669, 9.709, 19.327], [6.734, 9.429, 7.959], [9.28, 9.691, 7.774], [1.032, 0.646, 7.645], [7.932, 3.202, 10.374], [7.62, 3.038, 15.889], [0.665, 5.521, 12.831], [10.432, 10.447, 5.476], [4.257, 4.004, 6.389], [2.96, 0.739, 14.604], [6.283, 3.973, 12.175], [2.657, 0.149, 13.135], [1.13, 0.487, 12.756], [0.467, 5.274, 8.787], [3.28, 7.697, 12.326], [3.057, 7.812, 18.062], [1.988, 9.409, 20.222], [6.55, 6.152, 6.272], [5.451, 9.576, 23.91], [7.917, 8.156, 22.567], [2.901, 9.699, 24.023], [9.83, 6.842, 19.606], [7.039, 7.412, 18.353], [0.274, 1.022, 22.082], [0.774, 2.779, 18.728], [10.424, 9.727, 24.066], [9.753, 1.153, 23.713], [7.611, 8.232, 15.683], [0.278, 7.932, 22.123], [9.746, 1.992, 17.423], [9.52, 4.49, 23.58], [5.406, 4.503, 14.324], [4.892, 8.398, 16.35], [7.74, 6.349, 20.733], [8.021, 2.305, 12.881], [0.093, 4.734, 21.844], [3.012, 6.357, 23.95], [7.941, 4.305, 22.396], [3.455, 1.559, 16.254], [0.516, 2.816, 23.859], [8.386, 6.182, 24.041], [6.672, 9.761, 22.34], [0.323, 4.722, 18.874], [0.046, 9.488, 15.056], [5.211, 4.84, 21.8], [8.272, 8.232, 19.843], [5.48, 1.1, 22.104], [3.671, 8.048, 20.124], [4.156, 8.039, 23.461], [1.846, 2.812, 22.334], [6.514, 3.404, 17.605], [2.669, 8.066, 22.047], [1.557, 9.762, 22.416], [8.129, 0.248, 15.836], [4.208, 0.853, 23.714], [8.711, 0.89, 19.319], [9.451, 6.837, 16.963], [9.578, 7.832, 23.618], [0.326, 6.242, 23.922], [5.21, 8.155, 21.676], [2.746, 4.604, 22.106], [4.78, 9.334, 19.098], [5.733, 1.543, 24.721], [3.873, 4.606, 20.174], [7.414, 10.004, 20.458], [8.603, 2.762, 24.422], [6.882, 6.131, 22.523], [9.225, 4.875, 20.164], [7.992, 0.672, 22.992], [5.081, 0.342, 16.64], [4.275, 4.74, 23.615], [0.992, 6.681, 18.377], [2.228, 6.302, 20.135], [9.868, 9.507, 20.29], [4.694, 6.344, 19.467], [3.432, 2.817, 23.784], [0.542, 8.719, 18.021], [1.28, 5.736, 16.666], [6.339, 10.291, 13.572], [5.504, 6.569, 23.897], [2.686, 0.948, 22.192], [1.639, 6.266, 22.352], [6.411, 9.746, 15.45], [8.571, 9.669, 18.166], [5.964, 4.095, 24.401], [2.235, 3.113, 20.159], [9.311, 8.882, 16.485], [4.96, 3.678, 18.893], [4.963, 6.693, 17.48], [6.793, 2.61, 23.482], [7.464, 8.122, 12.495], [5.353, 3.219, 14.764], [6.464, 5.503, 16.683], [9.174, 10.11, 12.629], [2.351, 4.35, 14.678], [10.297, 0.191, 13.83], [2.701, 0.183, 17.463], [4.001, 9.495, 17.535], [4.966, 2.993, 16.088], [5.876, 4.887, 13.105], [0.502, 0.783, 19.082], [8.765, 4.916, 12.199], [6.515, 1.34, 12.831], [8.038, 4.683, 18.45], [7.204, 1.864, 18.564], [9.531, 2.781, 19.994], [2.82, 9.026, 13.172], [8.881, 1.873, 15.92], [8.82, 8.735, 11.638], [3.774, 5.324, 16.789], [3.124, 6.187, 12.994], [7.915, 6.176, 17.432], [10.041, 1.748, 14.604]]}, "run_times": ["melt and quench of 2 cells with the learned potential PET-MAD, 64 runs (167 atoms): 2,628 to 5,734 s each on 4 vCPUs (AMD EPYC, Intel Xeon).", "r²SCAN relaxation, 127 runs (167 atoms): 89 to 947 s each on 16 vCPUs (AMD EPYC, Intel Xeon).", "HSE06 single point, 4 runs (167 atoms): 550 to 1,149 s each on 16 vCPUs (AMD EPYC, Intel Xeon)."]}